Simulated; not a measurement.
{"formula": "AgPdIrO6", "space_group": "P-31c", "property": "magnetic ordering temperature, exchange couplings and magnons", "method": {"name": "r²SCAN linear response, with a classical Monte Carlo", "program": "The DFT code and UppASD 6.0.2"}, "notes": ["These values belong to the calculated collinear order, which may well not be the real one, and another order would have others.", "The spins are turned slightly, with all the electrons free to relax, and the energy is mapped on E = −Σ J e·e over pairs of unit vectors, so a positive J favours parallel spins.", "The Curie–Weiss temperature is much rougher than an ordering temperature, and can have the wrong sign where couplings compete.", "A coupling's neighbours are the number of such pairs that an atom of its first site has, on average.", "The values leave out spin–orbit coupling.", "The remaining notes are on the crystal's structure and ground state.", "Without a U, r²SCAN can turn an insulating oxide or halide with moments into a metal.", "The magnetic orders were compared without spin–orbit coupling, which is strong on Ir, and can change which is lowest.", "r²SCAN can give a metal moments that are too large, or that the real one lacks, and can choose the wrong order."], "caution": "Some of these results are doubtful; see the notes after them.", "values": {"curie_temperature_K": 38, "mean_field_temperature_K": 59, "curie_weiss_temperature_K": 59, "model_keeps_the_order": true, "magnon_bandwidth_meV": 54, "mean_spins_with_what_they_induce_μB": {"Ir": 1.91}, "chief_couplings": [{"pair": "Ir–Ir", "distance_Å": 5.17, "neighbours": 6, "J_meV": -1.92}, {"pair": "Ir–Ir", "distance_Å": 5.49, "neighbours": 6, "J_meV": 2.94}, {"pair": "Ir–Ir", "distance_Å": 7.54, "neighbours": 6, "J_meV": 1.6}, {"pair": "Ir–Ir", "distance_Å": 8.96, "neighbours": 6, "J_meV": 0.55}, {"pair": "Ir–Ir", "distance_Å": 9.15, "neighbours": 6, "J_meV": -0.72}, {"pair": "Ir–Ir", "distance_Å": 9.15, "neighbours": 6, "J_meV": 0.64}, {"pair": "Ir–Ir", "distance_Å": 10.34, "neighbours": 6, "J_meV": 0.33}, {"pair": "Ir–Ir", "distance_Å": 11.71, "neighbours": 6, "J_meV": -0.27}, {"pair": "Ir–Ir", "distance_Å": 11.71, "neighbours": 6, "J_meV": -0.17}]}, "structure": {"cell": {"a": 5.172, "c": 9.217}, "sites": [["Ag", "2b", 0, 0, 0], ["Pd", "2c", "1/3", "2/3", 0.25], ["Ir", "2d", "2/3", "1/3", 0.25], ["O", "12i", 0.01, 0.3733, 0.6348]], "relaxed_in": "r²SCAN", "starting_structure": "a calculated one from the Alexandria database"}, "ground_state": {"method": "r²SCAN", "program": "dft", "energy_above_hull_meV_per_atom": 72, "magnetic_order": "ferromagnetic", "kind_of_order_is_decided_in_this_method": false}, "notes_on_the_results": {"notes": ["An oxide or a halide without a gap is often a false metal, whose couplings can be far from the real crystal's.", "In this calculation it is a metal. The moment on O (0.15 μB) counts as induced, and not as a spin. Induced moments are by Hirshfeld's partitioning.", "All of one atom's couplings add up to: Ir +15.3 meV. The model fades them out between 12 and 24 Å, and each sum is of the faded ones, though the chief couplings are given whole.", "In the model this order is stable against every small turn, so no spiral, canting or other order lies lower.", "Couplings that oppose this order cancel 63% of those that favour it. The Monte Carlo's figure is sensitive to errors in that share.", "The magnons are from linear spin-wave theory without anisotropy, and the stiffness D of ħω = Dq² is 73 meV Å², the geometric mean of three principal values that run from 50 to 160. That is an exchange stiffness A of 0.52 pJ/m. But the long waves depend too much on distant couplings for that to be given as a value. The higher magnons would be broadened by the electrons' spin flips.", "The response is on a k-mesh of 600 points, with a smearing of 0.1 eV.", "A metal's distant couplings converge slowly. In our test on 142 metals of up to 16 atoms, by the force theorem, a k-mesh 1.5 times as fine, with the couplings faded out by 36 Å, changed the mean-field temperature by a median 1%. It changed those stiffnesses and magnon speeds that we would give as values by a median 3%, and one in ten by over 14%, and it reversed the order's stability against small turns in 9 of the metals.", "The remaining notes are on the crystal's structure and ground state.", "The magnetic order is undecided, since the lowest states are too close to rank with confidence."]}, "run_times": {"this_property": ["r²SCAN single point (18 atoms, 75 k-points, spin-polarised, light settings): 23 s on 4 vCPUs (Intel Xeon).", "r²SCAN single point with exchange couplings (18 atoms, 600 k-points, spin-polarised): 8.7 min on 16 vCPUs (Intel Xeon).", "UppASD, classical Heisenberg Monte Carlo temperature scan with the model's ground state and spin waves (2 spins and 538 couplings per cell, supercells of some thousands of spins): 4.0 min on 2 vCPUs (AMD EPYC).", "Together these used 2.5 vCPU-hours."]}}